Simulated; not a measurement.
{"formula": "Co2TiGe", "space_group": "Fm-3m", "property": "surface energy and work function", "of": {"face": "(1 0 0)", "termination": "half a plane of Co, with TiGe at 1.45 Å beneath it as cut"}, "method": {"name": "r²SCAN on a slab", "program": "dft", "known_error": "In our r²SCAN tests on four faces of Fe and Ni, work functions were 0.25 to 1.0 eV too low, and Fe's mean surface energy matched measurement; other magnets' are untested."}, "notes": ["The slab was started in the crystal's magnetic order, and no other was tried at the face.", "The surface stress is rough: in our test on one face of a metal, it went from 0.8 to 1.9 N/m with the mesh and the thickness.", "The moments are sizes, for each element's outermost atoms, however deep those lie. Each is within a sphere whose radius is about 0.4 of its atom's shortest bond, so a change in that bond at the face changes the value by that alone.", "The cut leaves half of one plane on each side, and a face that ends in a whole plane can have very different values.", "The cut breaks 23.8 Co–Co (2.90 Å), 23.8 Co–Ge (2.51 Å), 23.8 Co–Ti (2.51 Å) and 11.9 Ti–Ge (2.90 Å) bonds per nm², for the two new faces together.", "The slab is bare and stoichiometric. A learned potential (PET-OMat) chose its cut and starting positions, from which r²SCAN relaxed it. A reconstruction may have been missed, and no other thickness was tried.", "The remaining notes are on the crystal's structure and ground state.", "r²SCAN can give a metal moments that are too large, or that the real one lacks, and can choose the wrong order."], "values": {"surface_energy_J_per_m2": 2.68, "work_function_eV": 3.99, "tensile_surface_stress_averaged_over_directions_N_per_m": 2.9, "outer_atoms_move_out_from_slab_middle_A": {"Co": -0.2}, "moment_within_spheres_of_topmost_atoms_μB": {"Co": 1.23}, "their_moment_within_spheres_in_the_crystal_μB": {"Co": 1.2}}, "structure": {"cell": {"a": 5.804}, "sites": [["Co", "8c", 0.25, 0.25, 0.25], ["Ti", "4a", 0, 0, 0], ["Ge", "4b", 0.5, 0.5, 0.5]], "relaxed_in": "r²SCAN", "starting_structure": "a calculated one from the Materials Project", "slab": {"atoms": 32, "thickness_A": 11.6, "surface_cell": {"a": 5.8, "b": 5.8, "gamma": 90.0}}}, "ground_state": {"method": "r²SCAN", "program": "dft", "energy_above_hull_meV_per_atom": 0, "magnetic_order": "ferromagnetic"}, "notes_on_the_results": {"notes": ["Another cut of this face gives 2.55 J/m², as the mean of its two sides."]}, "run_times": {"this_property": ["The learned potential PET-OMat, first guess at the structure, which DFT may not use (4 atoms): 10 s on 4 vCPUs (Intel Xeon).", "The learned potential PET-OMat, screening and relaxations of candidate slabs, 3 runs (at most 96 atoms): from 16 s (1 face) to 74 s (7 faces) on 16 vCPUs, summing to 1.9 min.", "r²SCAN relaxation in a fixed cell (20 atoms, 63 k-points, spin-polarised, cell with vacuum, 4 steps): 80 s on 4 vCPUs (AMD EPYC 9R45).", "r²SCAN relaxation in a fixed cell, 4 runs (spin-polarised, cell with vacuum): from 17 s (16 atoms, 81 k-points, 4 steps) to 1.9 min (32 atoms, 54 k-points, 7 steps) on 16 vCPUs, summing to 4.6 min.", "r²SCAN single point, 4 runs (spin-polarised): from 48 s (4 atoms, 3,920 k-points) to 5.3 min (20 atoms, 140 k-points, cell with vacuum) on 4 vCPUs (Intel Xeon), summing to 10 min.", "r²SCAN single point, 6 runs (spin-polarised): from 22 s (16 atoms, 196 k-points, cell with vacuum) to 90 s (32 atoms, 100 k-points, cell with vacuum) on 16 vCPUs, summing to 6.3 min.", "Together these used 4.2 vCPU-hours.", "These runs were for 5 cuts of its faces together."]}}